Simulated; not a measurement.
{"formula": "SrY2Mg3", "space_group": "P4/mmm", "property": "orbital make-up of the electronic states", "method": {"name": "r²SCAN, with Löwdin's projections of the states", "program": "our DFT code", "known_error": "In our tests on 61 crystals, our DFT code and VASP agreed within 0.05 eV on a centre and 1 point on a share nine times in ten, but another choice of orbitals often changes a share by 10 to 60% of itself, and typically moves a centre by 0.1 eV, or by 0.3 for an early metal's d and 0.7 for a metal's p."}, "notes": ["Our DFT code projects the states on free atoms' orbitals, made orthogonal by Löwdin's method, and our own script averages over energy, so counts and shares are approximate.", "A shell's centre is the mean energy of the middle 80% of its filled states, over all its element's atoms, and its marks are the means around their 10% and 90% points. Its count includes its share of the bonds, so a formally empty shell has one too.", "Energies are from the Fermi level, and states are counted down to −17 eV. A shell may have gaps between its marks, so its centre is a mean and needn't be a level. Weight in a distant band can pull a mark far out, and the centre too.", "Densities of states are of both spins, and are converged to about 5%, except beside narrow peaks and in dips. Those at the Fermi level are averaged over about 0.1 eV, so beside a steep edge they take in its tail.", "The rest of the states lies in shells that aren't named, such as most elements' outer s, or in no orbital, as between the atoms. Most metals' empty p shells aren't projected on, so their neighbours' counts and shares take in part of that weight.", "The empty d shell of Sr is projected on for the shares, and not for the counts.", "The d shells of Sr and Y are wide enough to take in part of the neighbours' states, so their weight in the filled states and at the Fermi level can be too high."], "values": {"filled_shells": {"Y 4d": {"electrons_per_atom": 2.5, "centre_eV": -1.03, "lower_mark_eV": -2.6, "upper_mark_eV": -0.1}}, "states_at_the_fermi_level_per_eV_per_atom": 0.87, "mean_states_per_eV_per_atom_in_ranges_from_the_fermi_level": {"−1.5 to 0 eV": 0.77, "−0.3 to 0 eV": 1.02, "0 to 0.3 eV": 0.8, "0 to 1.5 eV": 0.72}, "shares_at_the_fermi_level_percent": {"Y 4d": 54, "Sr 4d": 16, "the rest": 31}, "states_at_the_fermi_level_per_eV_per_atom_of_its_element": {"Sr 4d": 0.83, "Y 4d": 1.4}}, "structure": {"cell": {"a": 3.918, "c": 11.916}, "sites": [["Sr", "1a", 0, 0, 0], ["Y", "2g", 0, 0, 0.3464], ["Mg", "1d", 0.5, 0.5, 0.5], ["Mg", "2h", 0.5, 0.5, 0.1953]], "relaxed_in": "r²SCAN", "starting_structure": "a calculated one from the Alexandria database"}, "ground_state": {"method": "r²SCAN", "program": "our DFT code", "energy_above_hull_meV_per_atom": 25, "magnetic_order": "none"}, "notes_on_the_results": {"notes": ["Within 1.5 eV of the Fermi level the density of states, per eV and atom and averaged over about 0.1 eV, is highest (1.07) at −0.15 eV. It stays above half of that from −1.08 to +0.83 eV. Within 1.5 eV of the Fermi level it is lowest (0.42) at the lower end of that range."]}, "run_times": {"this_property": ["Our DFT code, r²SCAN single point with density of states, 2 runs (6 atoms, 243 k-points, 1,734-point k-mesh for the density of states): 21 to 28 s each on 4 vCPUs (AMD EPYC).", "Of these, the runs added for the analysis of the shells (methods run: r²SCAN) used 1.9 vCPU-minutes.", "Of these, the runs added for the analysis of the Fermi level (methods run: r²SCAN) used 84 vCPU-seconds.", "A calculation may also rest on runs that weren't added for it."]}}